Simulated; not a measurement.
{"formula": "MnAlSi", "space_group": "I4mm", "property": "point defect", "of": {"defect": "Ga on Si's site"}, "method": {"name": "HSE06 supercell at one k-point, with the atoms held where r²SCAN left them after a search in PBEsol, and corrected for its size", "program": "VASP 6.6.1, with our DFT code for the band gap and the permittivities, and pydefect 0.10.1 for the correction", "known_error": "Only two deep acceptors' levels were checked, which were 0.06 and 0.13 eV deeper than measured."}, "notes": ["Charges from +1 to −1 were calculated, in a supercell of 60 atoms whose images lie 9.5 Å apart. There, at one mean-value k-point, away from Γ, VASP relaxed eight defect structures with PBEsol, and then, with r²SCAN, the best at each charge that the defect held. A relaxation stops, often at its first step in the second functional, once it is predicted to gain under 4 meV more in the first or 8 meV in the second, and that gain is counted. One that runs out of steps may have up to 50 meV left. The size correction (after Kumagai and Oba) uses a static permittivity of 37 to 43 by axis.", "Only the nearest neighbours are listed, so longer bonds may be left out.", "The remaining notes are on the crystal's structure and ground state.", "In an intermetallic compound, boride, carbide or silicide of a transition metal, the gap in r²SCAN can be too wide as well as too narrow."], "caution": "Some of these results are doubtful; see the notes after them.", "structure": {"cell": {"a": 2.998, "c": 7.925}, "sites": [["Mn", "2a", 0, 0, 0], ["Al", "2a", 0, 0, 0.3272], ["Si", "2a", 0, 0, 0.6419]], "relaxed_in": "r²SCAN", "starting_structure": "a calculated one from the Alexandria database"}, "values": {"host_band_gap_eV": 2.04, "stable_charges": null, "transition_levels": [{"charges": "0/-1", "above_valence_band_eV": null, "below_conduction_band_eV": null}]}, "ground_state": {"method": "r²SCAN", "program": "our DFT code", "energy_above_hull_meV_per_atom": 30, "magnetic_order": "none"}, "notes_on_the_results": {"notes": ["VASP then ran HSE06 on two of the defect's structures and on the perfect cell, with the atoms held. Those are the states that were stable in r²SCAN or might become so, and the hybrid hasn't tested any other charge. The valence-band top is the perfect cell's highest level, moved by r²SCAN's step from its k-point to the true top, and the gap of 2.0 eV is HSE06's by our DFT code.", "A carrier that is widely spread in r²SCAN isn't shown to be localised in the hybrid. In so small a cell its exchange with itself and the size correction then make its level too deep, so that isn't settled. In our tests such acceptors came out 0.15 to 0.35 eV deeper than measured.", "As the Fermi level rises through the gap, the defect's charge seems to go from 0 to −1. (0/−1) isn't settled, and came out 0.82 eV above the valence-band top and 1.22 eV below the conduction-band bottom. No positive state was found to be stable in the gap.", "Counting from the valence-band top, the study from r²SCAN's energies, in the same gap, has (0/−1) shallow, under 0.01 eV from the valence-band top by a hydrogen-like model.", "At a charge of −1, it has 5 Mn at 2.48 to 2.81 Å, 5 Al at 2.53 to 2.57 Å and 4 Si at 2.99 Å, where Si had 5 Mn at 2.40 to 2.84 Å, 5 Al at 2.49 to 2.58 Å and 4 Si at 3.00 Å. At a charge of 0, with one unpaired electron, it has 5 Mn at 2.48 to 2.80 Å, 5 Al at 2.56 Å and 4 Si at 2.99 Å, where Si had 5 Mn at 2.40 to 2.84 Å, 5 Al at 2.49 to 2.58 Å and 4 Si at 3.00 Å.", "At a charge of 0, HSE06 leaves a force of 0.9 eV/Å, net of any in the perfect cell, on an atom, so that state might gain up to some tenths of an eV by relaxing.", "At a charge of 0 the host's own atoms have taken moments in the hybrid, which the runs without spin lack. That can make it far too stable, so these levels and energies can't be trusted.", "The remaining notes are on the crystal's structure and ground state.", "The crystal lies 30 meV per atom above another structure of this formula, one from our own calculations in space group P4/nmm."]}, "run_times": {"this_property": ["Our DFT code, r²SCAN single point (3 atoms, 243 k-points): 5 s on 4 vCPUs (AMD EPYC).", "Our DFT code, HSE06 single point with band energies (3 atoms, 512 k-points, bands at 5 k-points): 7.5 min on 16 vCPUs (AMD EPYC).", "Our DFT code, r²SCAN single point with band energies (3 atoms, 512 k-points, bands at 4 k-points): 5 s on 4 vCPUs (AMD EPYC).", "Our DFT code, r²SCAN DFPT Γ-point phonons, permittivity and Born charges with their ground state (3 atoms, 800 k-points, further k-points of its own for the field's response): 6 s on 16 vCPUs (AMD EPYC).", "pydefect, finite-size charge corrections, 8 runs: 2 to 3 s each on 4 vCPUs (AMD EPYC), summing to 18 s.", "Its runs, timed or not, include those on the perfect crystal, and the semilocal search for the defect's structures."]}}